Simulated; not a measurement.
{"formula": "Ba3GeO", "space_group": "Pnma", "property": "surface energy and band edges", "of": {"face": "(0 0 1)", "termination": "2 Ba, with Ba at 1.07 Å beneath it as cut"}, "method": {"name": "r²SCAN+rVV10 on a slab, with HSE06 for the band edges that are marked so", "program": "dft", "known_error": "In our tests on ten faces, ionisation energies were on average 0.4 eV off in HSE06 and 0.8 in r²SCAN, and up to 1.1 and 1.7 too low (MgO), and seven faces' affinities 0.3 and 0.4 eV off on average, and up to 0.9 and 1.2; the surface energy is untested."}, "notes": ["The band edges are the crystal's own, and leave out the face's states in the gap.", "The cut breaks 7.4 Ba–Ge (3.30 to 3.62 Å) and 4.9 Ba–O (2.72 Å) bonds per nm², for the two new faces together.", "The slab is bare and stoichiometric. A learned potential (PET-OMat) chose its cut and starting positions, from which r²SCAN+rVV10 relaxed it, with its middle held. A reconstruction may have been missed."], "caution": "The crystal's structure or ground state is in some doubt; see the notes after the results.", "structure": {"cell": {"a": 7.582, "b": 10.701, "c": 7.513}, "sites": [["Ba", "4c", 0.0147, 0.25, 0.0733], ["Ba", "8d", 0.2171, 0.0381, 0.7162], ["Ge", "4c", 0.4706, 0.25, 0.9903], ["O", "4a", 0, 0, 0]], "relaxed_in": "r²SCAN+rVV10", "starting_structure": "a calculated one from the Materials Project", "slab": {"atoms": 60, "thickness_A": 22.5, "surface_cell": {"a": 7.58, "b": 10.7, "gamma": 90.0}}}, "values": {"surface_energy_J_per_m2": 0.61, "ionisation_energy_eV": 1.89, "electron_affinity_eV": 1.45, "ionisation_energy_hse06_eV": 1.8, "electron_affinity_hse06_eV": 1.21, "gap_at_face_eV": 0.28, "empty_surface_states_below_conduction_bottom_eV": 0.15, "tensile_surface_stress_averaged_over_directions_N_per_m": 0.9, "outer_atoms_move_out_from_slab_middle_A": {"Ba": -0.23}}, "ground_state": {"method": "r²SCAN+rVV10", "program": "dft", "energy_above_hull_meV_per_atom": 0, "magnetic_order": "none"}, "notes_on_the_results": {"notes": ["The remaining notes are on the crystal's structure and ground state.", "In r²SCAN+rVV10, a gap as narrow as this crystal's is often half the real one, or less."]}, "run_times": {"this_property": ["The learned potential PET-OMat, first guess at the structure, which DFT may not use (20 atoms): 15 s on 4 vCPUs (AMD EPYC).", "The learned potential PET-OMat, screening and relaxations of candidate slabs, 3 runs (at most 128 atoms): from 48 s (1 face) to 6.5 min (12 faces) on 16 vCPUs (Intel Xeon), summing to 8.3 min.", "r²SCAN+rVV10 relaxation in a fixed cell, 7 runs (cell with vacuum): from 7.0 min (40 atoms, 15 k-points, 4 steps) to 43 min (80 atoms, 15 k-points, 8 steps) on 16 vCPUs (AMD EPYC), summing to 1.8 h.", "r²SCAN+rVV10 single point, 17 runs: from 9 s (20 atoms, 60 k-points) to 27 min (80 atoms, 8 k-points, cell with vacuum) on 16 vCPUs, summing to 58 min.", "r²SCAN+rVV10 single point, 2 runs (80 atoms, 32 k-points, cell with vacuum): 22 to 24 min each on 32 vCPUs.", "r²SCAN+rVV10 single point with band energies, 2 runs (60 atoms, 12 k-points, bands at 14 k-points, cell with vacuum): 5.0 to 16 min each on 16 vCPUs (AMD EPYC).", "r²SCAN+rVV10 single point with band energies, 2 runs (20 atoms, bands at 1 k-point): 51 s (24 k-points) and 56 s (32 k-points) on 4 vCPUs (AMD EPYC).", "r²SCAN+rVV10 single point with band energies (80 atoms, 32 k-points, bands at 17 k-points, cell with vacuum): 14 min on 32 vCPUs (AMD EPYC).", "HSE06 single point with band energies (20 atoms, 24 k-points, bands at 1 k-point): 2.2 min on 32 vCPUs (AMD EPYC).", "HSE06 single point, 3 runs (40 atoms, 6 k-points, cell with vacuum): 21 to 36 min each on 16 vCPUs (AMD EPYC), summing to 78 min.", "Together these used 106 vCPU-hours.", "These runs were for 4 cuts of its faces together."]}}